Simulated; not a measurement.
{"material": "amorphous Ge₀.₆Al₀.₄O₁.₃₁N₀.₃₃ on 4H-SiC", "family": "amorphous insulators on GaN and silicon carbide", "design": {"channel": "4H-SiC", "host": "Ge", "guest": "Al", "share": 0.4, "nitrogen": 0.2}, "what": "one cell of amorphous Ge₀.₆Al₀.₄O₁.₃₁N₀.₃₃", "formula": "Al18Ge27N14O60", "method": "Quenched from the melt with the learned potential PET-MAD, which also gave the vibrations, and relaxed with its cell in r²SCAN (our DFT code). The gap with vibrations is from one snapshot, so its difference from the gap at rest is noisy. A gap is at Γ. It passes over one filled level for every 20 anions, and up to as many empty ones that are spread over fewer than ten atoms. The optical permittivity is from r²SCAN in VASP.", "check_against_measurements": {"summary": "Barriers for holes were compared with 18 photoemission values from three groups, mostly of simple oxides on GaN. A change of insulator within one group's values was 0.63 eV off, against 1.03 eV for predicting no change, but among the metal oxides alone it was hardly better than predicting no change. Barriers for electrons failed the same check (1.6 eV off, no better than no change), and oxynitrides, the interface's own dipole and the other properties are unchecked.", "properties": {"barrier for holes": {"bar": "missed, with an error in a change of 0.63 eV, where 0.5 was allowed and predicting no change gives 1.03", "least_change_taken_as_resolved": "0.65 eV"}}, "failed": {"barrier for electrons": "an error in a change of 1.63 eV, against a bar of 0.50 and 1.60 for predicting no change"}}, "known_limit": "Against 12 measured cases on GaN and SiC, ten of this method's conduction edges were within about 0.8 eV, as often high as low. MgO's was about 3 eV too low, and that of an oxide of Al and Ti 1.5 eV too high. So a change in the barrier for electrons between insulators was no better than predicting none.", "caveats": ["By our own rule, a cell is partly crystallised if its cations' strongest Bragg peak is over half a perfect crystal's. Glassy ones have 0.15 to 0.4 of it, and some lie between.", "The hybrid's gaps of these glasses can miss those of real films by about 2 eV either way. Silica's is 9.9 eV against a measured 8.9 (Afanas'ev and Stesmans, 2000), and MgO's barriers on GaN are 2.3 eV for holes and 0.1 for electrons, against a measured 1.2 and 2.8 (Supardan and colleagues, 2019)."], "quench_ps": 15.0, "partly_crystallised": false, "density_g_cm3": 3.596, "optical_permittivity_zz": 2.904, "gap_ev": {"r2scan": 2.861, "hse06": 3.907, "dielectric_dependent_pbe0": 5.557, "dielectric_dependent_pbe0_with_vibrations": 5.378}, "cations": {"Al": {"anions_around": 4.389, "median_bond_angstrom": 1.822}, "Ge": {"anions_around": 4.111, "median_bond_angstrom": 1.789}}, "largest_force_left_ev_angstrom": 0.034, "structure_from_learned_potential": {"lattice_angstrom": [[11.879, 0.0, 0.0], [0.0, 11.879, 0.0], [0.0, 0.0, 11.879]], "sites_fractional": [["Al", 0.0629, 0.3635, 0.492], ["N", 0.4818, 0.8488, 0.1889], ["Al", 0.9922, 0.7072, 0.1102], ["O", 0.1852, 0.3925, 0.4172], ["O", 0.3787, 0.7092, 0.6382], ["O", 0.9229, 0.7733, 0.794], ["O", 0.9279, 0.7133, 0.2468], ["Ge", 0.4978, 0.3835, 0.6221], ["O", 0.1018, 0.3328, 0.1624], ["Al", 0.7395, 0.4281, 0.2247], ["N", 0.3667, 0.0183, 0.0513], ["O", 0.905, 0.1934, 0.2754], ["N", 0.5732, 0.9837, 0.6982], ["N", 0.7299, 0.5762, 0.1851], ["Ge", 0.1894, 0.8811, 0.3957], ["O", 0.4589, 0.4816, 0.0899], ["O", 0.6861, 0.7758, 0.286], ["O", 0.1851, 0.9467, 0.9173], ["O", 0.6791, 0.1781, 0.3439], ["O", 0.7193, 0.8185, 0.5843], ["O", 0.438, 0.2798, 0.7122], ["O", 0.6452, 0.3185, 0.7451], ["O", 0.7556, 0.4044, 0.3741], ["O", 0.3368, 0.2106, 0.4571], ["O", 0.4109, 0.3917, 0.3185], ["Al", 0.5792, 0.7199, 0.8982], ["Ge", 0.1633, 0.8407, 0.0185], ["O", 0.4782, 0.2361, 0.1062], ["Al", 0.5845, 0.2003, 0.2307], ["Ge", 0.451, 0.624, 0.737], ["Ge", 0.9956, 0.4486, 0.7005], ["O", 0.0005, 0.3413, 0.9515], ["Ge", 0.5104, 0.0114, 0.8281], ["O", 0.3578, 0.4192, 0.5594], ["O", 0.1898, 0.5881, 0.577], ["O", 0.8601, 0.7378, 0.0242], ["Ge", 0.5325, 0.2664, 0.8252], ["Ge", 0.3806, 0.1336, 0.1414], ["O", 0.7099, 0.626, 0.88], ["O", 0.0195, 0.2282, 0.509], ["O", 0.2411, 0.1894, 0.9951], ["Al", 0.7997, 0.0927, 0.2791], ["Al", 0.9218, 0.1609, 0.5862], ["O", 0.2405, 0.7667, 0.3119], ["Ge", 0.3609, 0.7557, 0.2329], ["O", 0.8095, 0.6209, 0.432], ["N", 0.0732, 0.8406, 0.1375], ["N", 0.0558, 0.0816, 0.1105], ["Ge", 0.5799, 0.722, 0.1959], ["O", 0.8899, 0.2004, 0.7335], ["Al", 0.0523, 0.7077, 0.8175], ["O", 0.5728, 0.3326, 0.5098], ["O", 0.2587, 0.1655, 0.2221], ["O", 0.9265, 0.953, 0.9413], ["Al", 0.9053, 0.2696, 0.8664], ["Ge", 0.2333, 0.7231, 0.6207], ["Ge", 0.8209, 0.7153, 0.5624], ["Ge", 0.4296, 0.8831, 0.0529], ["Ge", 0.9462, 0.4454, 0.0407], ["Al", 0.6941, 0.284, 0.4457], ["N", 0.0357, 0.5508, 0.099], ["O", 0.3676, 0.0616, 0.8163], ["Ge", 0.6913, 0.1733, 0.9987], ["Ge", 0.2789, 0.0599, 0.9328], ["Al", 0.3333, 0.1121, 0.3555], ["O", 0.9497, 0.4631, 0.5569], ["O", 0.5015, 0.8765, 0.9232], ["O", 0.8052, 0.6091, 0.6627], ["O", 0.93, 0.0168, 0.5818], ["N", 0.5732, 0.1368, 0.9015], ["O", 0.3034, 0.7917, 0.0698], ["O", 0.6176, 0.3493, 0.198], ["N", 0.4601, 0.6431, 0.2571], ["O", 0.9793, 0.414, 0.3615], ["N", 0.0519, 0.9442, 0.3608], ["O", 0.7128, 0.8522, 0.8537], ["O", 0.1694, 0.7471, 0.7474], ["O", 0.8685, 0.3818, 0.1563], ["O", 0.8386, 0.5158, 0.9695], ["Ge", 0.9279, 0.9382, 0.4598], ["N", 0.4558, 0.6237, 0.8895], ["Ge", 0.6449, 0.856, 0.7055], ["Ge", 0.92, 0.0638, 0.04], ["Ge", 0.8515, 0.8343, 0.9035], ["O", 0.4605, 0.1151, 0.2702], ["O", 0.6647, 0.3231, 0.9878], ["Ge", 0.1687, 0.4807, 0.1132], ["Ge", 0.539, 0.3651, 0.0577], ["O", 0.6768, 0.1214, 0.1388], ["O", 0.0908, 0.7251, 0.96], ["O", 0.9893, 0.5706, 0.7925], ["O", 0.2458, 0.4596, 0.9911], ["O", 0.2572, 0.5377, 0.2119], ["O", 0.2963, 0.9772, 0.3768], ["O", 0.6235, 0.7156, 0.0483], ["O", 0.5345, 0.519, 0.6659], ["O", 0.7889, 0.2449, 0.5529], ["Al", 0.3721, 0.4966, 0.9229], ["Al", 0.7757, 0.2947, 0.6904], ["O", 0.1893, 0.8316, 0.5328], ["N", 0.839, 0.1702, 0.9684], ["Ge", 0.0218, 0.9633, 0.2102], ["N", 0.1219, 0.3779, 0.6603], ["Al", 0.3997, 0.5051, 0.2265], ["O", 0.8159, 0.9867, 0.3807], ["Al", 0.7515, 0.6278, 0.0326], ["Al", 0.1514, 0.1991, 0.1148], ["Ge", 0.8219, 0.5553, 0.8073], ["Al", 0.8699, 0.4798, 0.4348], ["N", 0.8578, 0.4042, 0.7678], ["O", 0.8686, 0.9937, 0.1686], ["O", 0.3233, 0.5069, 0.7679], ["O", 0.4662, 0.3673, 0.917], ["Al", 0.9706, 0.318, 0.2512], ["Ge", 0.2409, 0.4694, 0.6514], ["O", 0.9317, 0.7933, 0.507], ["Ge", 0.7951, 0.6756, 0.2835], ["Ge", 0.3213, 0.3511, 0.4255], ["O", 0.5695, 0.7341, 0.7456]]}, "structure_after_r2scan": {"lattice_angstrom": [[11.974, 0.048, 0.179], [0.048, 11.855, 0.247], [0.179, 0.247, 11.727]], "sites_fractional": [["Al", 0.0639, 0.3658, 0.4941], ["N", 0.4718, 0.847, 0.1891], ["Al", 0.9903, 0.7095, 0.1053], ["O", 0.1863, 0.3968, 0.4177], ["O", 0.3854, 0.7161, 0.6293], ["O", 0.9324, 0.7869, 0.7858], ["O", 0.9202, 0.716, 0.2424], ["Ge", 0.4977, 0.3868, 0.6185], ["O", 0.1013, 0.3304, 0.1646], ["Al", 0.7406, 0.4248, 0.2258], ["N", 0.3669, 0.0231, 0.049], ["O", 0.9045, 0.1875, 0.2861], ["N", 0.5798, 0.9901, 0.6914], ["N", 0.7317, 0.574, 0.1862], ["Ge", 0.1832, 0.8785, 0.396], ["O", 0.4613, 0.4829, 0.0904], ["O", 0.6772, 0.7719, 0.2847], ["O", 0.1921, 0.9515, 0.9126], ["O", 0.6789, 0.1755, 0.3499], ["O", 0.7197, 0.8196, 0.5757], ["O", 0.444, 0.281, 0.716], ["O", 0.6489, 0.3262, 0.743], ["O", 0.7581, 0.402, 0.3764], ["O", 0.3253, 0.203, 0.4616], ["O", 0.4085, 0.383, 0.3158], ["Al", 0.5739, 0.7153, 0.8982], ["Ge", 0.162, 0.8439, 0.0156], ["O", 0.4829, 0.235, 0.1112], ["Al", 0.5846, 0.1982, 0.2375], ["Ge", 0.4564, 0.6286, 0.7301], ["Ge", 0.9959, 0.4551, 0.7021], ["O", 0.002, 0.3432, 0.9514], ["Ge", 0.5165, 0.0147, 0.8244], ["O", 0.357, 0.4137, 0.5581], ["O", 0.2005, 0.5917, 0.5717], ["O", 0.8582, 0.7391, 0.0185], ["Ge", 0.5382, 0.2697, 0.8278], ["Ge", 0.3879, 0.1284, 0.1454], ["O", 0.7053, 0.6233, 0.8836], ["O", 0.0248, 0.2288, 0.5145], ["O", 0.2323, 0.1944, 0.9791], ["Al", 0.7984, 0.089, 0.2847], ["Al", 0.9238, 0.1595, 0.5906], ["O", 0.233, 0.7605, 0.3182], ["Ge", 0.3534, 0.7503, 0.2367], ["O", 0.8069, 0.6192, 0.433], ["N", 0.0719, 0.8405, 0.1379], ["N", 0.056, 0.0832, 0.1082], ["Ge", 0.5711, 0.7228, 0.1978], ["O", 0.8945, 0.2036, 0.7369], ["Al", 0.0529, 0.7105, 0.8159], ["O", 0.5714, 0.3321, 0.5063], ["O", 0.2617, 0.167, 0.2168], ["O", 0.9258, 0.9569, 0.9407], ["Al", 0.9086, 0.2732, 0.8686], ["Ge", 0.2402, 0.7234, 0.6201], ["Ge", 0.8185, 0.7128, 0.5601], ["Ge", 0.4241, 0.8842, 0.0504], ["Ge", 0.9492, 0.446, 0.0419], ["Al", 0.6953, 0.2797, 0.45], ["N", 0.0353, 0.5509, 0.0986], ["O", 0.3761, 0.0666, 0.8122], ["Ge", 0.6915, 0.1711, 0.0006], ["Ge", 0.2814, 0.0674, 0.9278], ["Al", 0.3278, 0.1086, 0.3582], ["O", 0.9491, 0.4653, 0.5573], ["O", 0.5017, 0.8766, 0.9208], ["O", 0.8017, 0.609, 0.6672], ["O", 0.9267, 0.015, 0.5847], ["N", 0.5787, 0.1352, 0.9012], ["O", 0.2996, 0.7929, 0.0672], ["O", 0.6207, 0.347, 0.1983], ["N", 0.4542, 0.6385, 0.2626], ["O", 0.9798, 0.4112, 0.3618], ["N", 0.0482, 0.9429, 0.3625], ["O", 0.7181, 0.8544, 0.8461], ["O", 0.1795, 0.7347, 0.7529], ["O", 0.8703, 0.3774, 0.1591], ["O", 0.8406, 0.5186, 0.9723], ["Ge", 0.9249, 0.9357, 0.4649], ["N", 0.4528, 0.6215, 0.8843], ["Ge", 0.6496, 0.8606, 0.7008], ["Ge", 0.922, 0.065, 0.04], ["Ge", 0.8546, 0.8408, 0.8962], ["O", 0.4603, 0.1096, 0.2777], ["O", 0.6643, 0.3215, 0.9836], ["Ge", 0.1675, 0.4803, 0.1163], ["Ge", 0.5413, 0.3666, 0.0589], ["O", 0.6767, 0.1187, 0.1449], ["O", 0.0852, 0.732, 0.96], ["O", 0.9856, 0.5765, 0.7909], ["O", 0.2469, 0.4551, 0.9939], ["O", 0.2558, 0.538, 0.2103], ["O", 0.2894, 0.9725, 0.3645], ["O", 0.6182, 0.7141, 0.049], ["O", 0.5337, 0.5236, 0.6527], ["O", 0.7915, 0.2448, 0.5567], ["Al", 0.3703, 0.4933, 0.9179], ["Al", 0.7812, 0.2988, 0.6931], ["O", 0.1867, 0.8361, 0.5388], ["N", 0.8391, 0.1733, 0.972], ["Ge", 0.0209, 0.9617, 0.2106], ["N", 0.1208, 0.3828, 0.6621], ["Al", 0.3969, 0.5028, 0.2263], ["O", 0.8111, 0.9783, 0.3871], ["Al", 0.7498, 0.6307, 0.0335], ["Al", 0.1534, 0.2, 0.1091], ["Ge", 0.8195, 0.5532, 0.8125], ["Al", 0.8697, 0.4778, 0.4343], ["N", 0.8593, 0.4056, 0.7724], ["O", 0.8699, 0.9938, 0.173], ["O", 0.3252, 0.5032, 0.7649], ["O", 0.4676, 0.3673, 0.9195], ["Al", 0.9702, 0.3121, 0.2565], ["Ge", 0.2425, 0.4696, 0.6516], ["O", 0.9345, 0.7887, 0.5111], ["Ge", 0.7887, 0.6745, 0.2812], ["Ge", 0.3181, 0.3455, 0.4277], ["O", 0.5727, 0.738, 0.7437]]}, "run_times": ["r²SCAN and HSE06 on the channel's crystal in our DFT code (8 atoms): 8 s on 16 vCPUs (Intel Xeon).", "melt, quench and vibrations of the glass with PET-MAD, 6 runs (119 atoms): 2,184 to 2,567 s each on 4 vCPUs (AMD EPYC).", "r²SCAN relaxation of the glass in our DFT code, 6 runs (119 atoms): 237 to 521 s each on 16 vCPUs (Intel Xeon).", "levels of the glass in our DFT code, once with HSE06 and twice with dielectric-dependent PBE0, 6 runs (119 atoms): 256 to 928 s each on 16 vCPUs (AMD EPYC, Intel Xeon).", "melt and quench of the insulator on the channel with PET-MAD, 10 runs (292 atoms): 1,100 to 2,291 s each on 16 vCPUs (AMD EPYC).", "r²SCAN relaxation of the stack in our DFT code, 10 runs (388 atoms): 215 to 598 s each on 16 vCPUs (AMD EPYC, Intel Xeon)."]}